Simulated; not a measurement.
{"step": "CH2CHCH* → CHCHCH* + H*", "face": "NiAl(110)", "about": "Part of a network of reactions for the thermal atomic layer deposition of NiAl on itself. The slab was cut from the crystal at rev-vdW-DF2's lattice (a = 2.881 Å), and is 6.2 Å thick, with its lowest 50% of atoms held and Al and Ni outermost. In rev-vdW-DF2 it had the lowest surface energy of 8 endings of 5 low-index faces that aren't polar, each in its smallest cell, at chemical potentials midway between those of the film's equilibria with its two neighbouring solids. In rev-vdW-DF2's tests of this slab with Cl, CO and an adatom, a finer k-mesh than the energies' moved an energy of adsorption by up to 0.02 eV (1.2%), a wider cell (where the site was the same) by 0.01 eV (1.1%), and more held layers by 0.04 eV (2.9%), where the percentages are of those energies' mean size.", "method": "Plane-wave PAW DFT in our DFT code. rev-vdW-DF2 made the structures and vibrations, from starts that learned potentials proposed, and r²SCAN+rVV10, optB88-vdW and RPBE are single points on those structures. optB88-vdW is close kin to rev-vdW-DF2, so their agreement shows little, and RPBE has no dispersion, so it binds large fragments too weakly. A star marks what is adsorbed. Each fragment is alone in its cell on a clean face, where a film that grows is crowded and rough. Energies are electronic, with no zero-point energy unless they say so. The slab is Al32Ni32, with its lowest 32 atoms held, in a cell of 0.94 nm² by 22.5 Å, with a dipole correction. Its k-mesh is 2×2 shifted for structures and 3×3 for energies, which are extrapolated from a Gaussian smearing of 0.2 eV. Each energy had a search for lower electronic states. rev-vdW-DF2's also tested for a magnet, and the other methods have spin only where it found one. Wavenumbers are with the slab held still, so by the reduced mass the stretch of a bond to one of its atoms is too low, by up to about half where that atom is much the lighter. Reactants and products are each at their lowest found, and apart, from runs that aren't among those timed here. Atoms count as bonded within 1.22 times the sum of their covalent radii plus 0.1 Å, and hollows of different stacking aren't told apart.", "search": "The learned potential PET-MAD began 18 scans and 40 guesses with the bonds half made, and refined the lowest, which it also tried at 24 other places. Another learned potential climbed from 32 copies of the lowest tops. DFT tried 3 of the lowest paths, and a lower one may exist. Moves between sites and conformers are taken to be faster than the step. One calculator jumped between all these structures, which is the likely cause of any warning on its trajectory's energy.", "known_errors": ["Against 15 barriers of small molecules on Ru, Rh, Ir and NiAl, derived from measurements (three are those of functionals that match molecular beams, one of them RPBE), the mean absolute error was 0.41 eV (46% of the mean size) in rev-vdW-DF2, 0.50 (55%) in r²SCAN+rVV10, 0.35 (39%) in optB88-vdW and 0.16 (18%) in RPBE. On average rev-vdW-DF2 put the 7 from the gas 0.56 eV (77%) too low, the 5 splittings on the surface 0.29 eV (31%) too low and the 3 recombinations 0.28 eV (22%) too high. In rev-vdW-DF2, 29 differences between them of over 0.2 eV (0.87 on average) were 58% off, and 86% had the right sign. So rev-vdW-DF2 missed our pass mark (0.2 eV and 25%, with differences under 50% off and 85% right in sign). RPBE met it. Trends between faces are barely tested. No measured case had a halogen, a precursor or a large ligand, or was on Mo or a silicide.", "A random 162 steps were searched again on PET-MAD alone, about three times as hard and from another seed. In rev-vdW-DF2 its top was over 0.1 eV lower (about 14% of a typical barrier) in 24, and that much higher in 11. Only 10 of the lower ones were converged saddles that lead to the products, and those were at most 0.5 eV lower.", "As a test of the program alone, VASP made r²SCAN+rVV10 single points on the same structures for 1099 steps of smaller fragments without spin. Its barriers differed from our DFT code's by a mean 0.004 eV (0.6% of their mean size), and by at most 0.03."], "outcome": "The top is a saddle that was converged on DFT's forces, with a negative curvature along its mode. DFT relaxations from its two sides gave the structures before and after it. Those could stop at 0.05 eV/Å, so either may be a shelf and no true minimum.", "top_above_the_reactants_eV": {"rev-vdW-DF2": 0.65, "r²SCAN+rVV10": 0.66, "optB88-vdW": 0.68, "RPBE": 0.71, "range": "0.06 eV, 9% of their mean size (0.03 eV without RPBE)"}, "reaction_energy_eV": {"rev-vdW-DF2": 0.04, "r²SCAN+rVV10": -0.08, "optB88-vdW": 0.07, "RPBE": 0.17, "range": "0.25 eV, of values near zero (0.15 eV without RPBE)", "signs": "differ"}, "rates": {"about": "By transition-state theory, at kT/h over the highest in free energy of the top and the two sides, with no tunnelling, diffusion or count of equivalent paths. Where two fragments meet, a constant is per site, and is to be multiplied by both coverages. The adsorbate's atoms vibrate harmonically on a rigid slab, with imaginary modes and those under 50 cm⁻¹ raised to that, which understates the entropy of what is loosely bound.", "°C": [200, 300, 400], "forward": {"rev-vdW-DF2_zero_point_change_to_the_top_eV": -0.13, "rev-vdW-DF2_prefactor_over_the_top_at_300_°C_per_s": "1.0e+13", "log10_rate_constant_per_s": {"rev-vdW-DF2": [7.4, 8.4, 9.2], "r²SCAN+rVV10": [7.2, 8.3, 9.1], "optB88-vdW": [7.1, 8.2, 9.0], "RPBE": [6.7, 7.9, 8.7], "range": [0.7, 0.5, 0.5], "range_without_RPBE": [0.3, 0.2, 0.2]}}, "backward": {"rev-vdW-DF2_zero_point_change_to_the_top_eV": -0.01, "rev-vdW-DF2_prefactor_over_the_top_at_300_°C_per_s": "1.0e+13", "log10_rate_constant_per_s": {"rev-vdW-DF2": [6.6, 7.7, 8.6], "r²SCAN+rVV10": [5.1, 6.5, 7.5], "optB88-vdW": [6.6, 7.8, 8.6], "RPBE": [7.2, 8.3, 9.0], "range": [2.1, 1.8, 1.5], "range_without_RPBE": [1.5, 1.3, 1.1]}}}, "in_rev-vdW-DF2": {"apart": {"CH2CHCH*": "C to 1 Al and 1 Ni (×2); C to 1 Ni", "CHCHCH*": "C to 1 Al and 1 Ni (×2); C to 1 Ni", "H*": "H to 1 Al and 2 Ni"}, "along_the_path": {"before": {"eV_against_the_top_on_the_structures_mesh": -0.67, "parting_C5–H6_Å": 1.13, "bonded": "C to 1 Al and 1 Ni (×2); C to 1 Ni"}, "top": {"eV_against_the_top_on_the_structures_mesh": 0.0, "parting_C5–H6_Å": 1.83, "bonded": "C to 1 Al and 1 Ni (×2); C to 1 Ni; H to 1 Ni"}, "after": {"eV_against_the_top_on_the_structures_mesh": -0.33, "parting_C5–H6_Å": 2.76, "bonded": "C to 1 Al and 1 Ni (×2); H to 1 Al and 2 Ni"}}, "at_the_top": {"bonds_to_the_slab_Å": {"C1–Al(s)": [1.99], "C1–Ni(s)": [2.06], "C3–Ni(s)": [2.32], "C5–Ni(s)": [2.02], "C5–Al(s)": [2.06], "H6–Ni(s)": [1.49]}, "own_bonds_Å": {"C1–H2": 1.1, "C1–C3": 1.41, "C3–H4": 1.1, "C3–C5": 1.44, "C5–H7": 1.1}, "bader_charge_e": -1.64, "bader_charges_e": {"C1": -0.82, "H2": 0.01, "C3": -0.07, "H4": 0.03, "C5": -0.68, "H6": -0.13, "H7": 0.03}, "work_function_eV": {"clean": 4.89, "with_it": 4.44}, "d_band_centre_of_the_bonded_atoms_when_clean_eV": -1.53, "largest_move_of_a_slab_atom_Å": 0.27, "wavenumbers_cm-1": "687i 142 213 314 344 390 465 484 618 729 790 909 997 1092 1194 1245 1365 1873 2942 2961 2983", "structure_Å": "C1 0.00 0.00 1.49; H2 0.84 0.32 2.14; C3 -1.27 0.37 1.98; H4 -1.32 1.01 2.88; C5 -2.52 -0.18 1.52; H6 -2.11 -1.95 1.32; H7 -3.28 -0.25 2.31; Al(s) 0.19 -1.38 0.07; Ni(s) -0.58 1.23 -0.06; Al(s) -3.26 1.03 0.03; Ni(s) -2.52 -1.47 -0.03"}}, "run_times": ["a search for a fragment's poses with the learned potential PET-MAD (71 atoms): 145 s on 16 vCPUs (AMD EPYC).", "a search for a step's saddles with the learned potential PET-MAD (71 atoms): 280 s on 16 vCPUs (AMD EPYC).", "rev-vdW-DF2 search for a saddle and its ends in our DFT code, with the learned potential PET-MAD choosing the steps, 2 runs (71 atoms): 188 to 260 s each on 16 vCPUs (AMD EPYC).", "rev-vdW-DF2 relaxation of a slab in our DFT code (64 atoms): 23 s on 16 vCPUs (AMD EPYC).", "rev-vdW-DF2 single point on a slab in our DFT code, with a search for lower electronic states, 3 runs (64 to 71 atoms): 11 to 194 s each on 16 vCPUs (AMD EPYC).", "r²SCAN+rVV10 single point on a slab in our DFT code, with a search for lower electronic states, 2 runs (64 to 71 atoms): 71 to 96 s each on 16 vCPUs (AMD EPYC).", "optB88-vdW single point on a slab in our DFT code, with a search for lower electronic states, 2 runs (64 to 71 atoms): 18 to 29 s each on 16 vCPUs (AMD EPYC).", "RPBE single point on a slab in our DFT code, with a search for lower electronic states, 2 runs (64 to 71 atoms): 17 to 19 s each on 16 vCPUs (AMD EPYC).", "searches for saddles and their ends with a learned potential, and not DFT (71 atoms): 13 s on one shared H100.", "rev-vdW-DF2 force constants of an adsorbate by finite differences in our DFT code, 2 runs (71 atoms): 199 to 229 s each on 16 vCPUs (AMD EPYC)."]}